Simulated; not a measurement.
{"material": "Fm-3m MgO(100) on P6₃mc MoN(10-10)", "what": "A dielectric film's permittivity, and the inverse capacitance of its ideal interface, calculated in r²SCAN+rVV10", "check_against_measurements": "The interface capacitance from this method failed its check against measurements, so it is only an ideal, abrupt interface's and shouldn't be taken for a real device's. On six measured capacitors it did worse than guessing, being about 60 m²/F too low for two of amorphous Al₂O₃, for which sapphire stood in, and from 7 too low to 9 too high for the others. The permittivities were far better than guessing, but also missed the bars that were set beforehand: the static one through a few crystals with soft modes, and the electronic one narrowly.", "cell": {"method": "Both lattices are from r²SCAN+rVV10 in VASP, and the electrode is strained to fit the film. This is the pair's smallest fit, whose faces needn't be those that would grow. The learned potential PET-MAD, with D3's dispersion, relaxed 32 placings and chose the endings and how the two lie. r²SCAN+rVV10 in our DFT code then relaxed the stack to 0.01 eV/Å, within any symmetry that it nearly had, and with the electrode's last 3 Å held where that potential left it. The DFT runs have no spin. It wasn't searched for unstable modes, and nothing tests whether the two would react.", "film": {"bulk_lattice_lengths_A": [4.185, 4.185, 4.185], "atoms": 88, "thickness_between_outer_atoms_A": 21.0, "plane_at_the_interface_before_relaxing": "4 Mg and 4 O"}, "electrode": {"bulk_lattice_lengths_A": [5.733, 5.733, 5.637], "atoms": 32, "thickness_between_outer_atoms_A": 8.3, "plane_at_the_interface_before_relaxing": "2 N", "strain_in_the_plane": "+5.0% and +3.2%"}, "shortest_distance_across": "1.98 Å, from the electrode's N to the film's Mg"}, "definitions": "The permittivity is along the film's normal. For a film of thickness t, 1/C per area is t/(ε ε₀) plus this one interface's inverse capacitance, and a capacitor's other interface adds its own. t counts from where the film would begin if all its atoms had the density of its middle, and each Å by which that plane is moved into the film adds 11.29/ε m²/F. A negative value only means that the film acts thinner than t. The added oxide thickness is the same quantity in Å of SiO₂. The electrode's imperfect screening is included. A small part of that, the Fermi level's rise within its bands, was worked out from its levels outside the program. Here t counts from 0.89 Å above the electrode's highest atom. Our DFT code's own output counts t from the input's dielectric_boundary, midway between the two sides, and lacks that small part, so it prints another value.", "with_relaxed_ions": {"method": "r²SCAN+rVV10, on 5×5 k-points with 0.15 eV of Gaussian smearing. A charged sheet over the film draws in 3×10¹² holes per cm², and the values come from a straight line through the potential's change in the film. The ions relax in its field, at 0 K, with the film free along its normal and in shear but clamped in its plane. Constant forces cancel those that the first relaxation left. Electrons were tried first, with frozen ions, and gave no value.", "program": "Our DFT code (PAW, 500 eV)", "known_error": "The permittivity was a median of 4% from measurements at room temperature, on 39 crystals, but four of the five measured above 30 came out 18 to 110% too high. The inverse capacitance failed its check, and in trials on about 40 stacks a thicker film, a tighter relaxation or an electrode's finer k-mesh moved it by up to 0.8 m²/F, but for one that then fell into another structure.", "errors_from_the_lines_bend_and_any_leak_alone": {"permittivity": 0.02, "inverse_capacitance_m2_per_F": 0.02}, "static_permittivity": 9.75, "inverse_interface_capacitance_m2_per_F": 0.2, "added_oxide_thickness_A": 0.1}, "with_frozen_ions": {"method": "r²SCAN+rVV10, on 5×5 k-points with 0.15 eV of Gaussian smearing. A charged sheet over the film draws in 3×10¹² holes per cm², and the values come from a straight line through the potential's change in the film. The ions are frozen. Electrons were tried first, with frozen ions, and gave no value.", "program": "Our DFT code (PAW, 500 eV)", "known_error": "The permittivity was 5% too high on average, against 36 measured crystals. This inverse capacitance wasn't compared with measurements. A k-mesh twice as fine moved it by up to 0.3 m²/F on ten electrodes. VASP repeated it within 0.5 on five of the six stacks that had a value in both codes.", "errors_from_the_lines_bend_and_any_leak_alone": {"permittivity": 0.001, "inverse_capacitance_m2_per_F": 0.02}, "electronic_permittivity": 3.02, "inverse_interface_capacitance_m2_per_F": 1.4, "added_oxide_thickness_A": 0.5}, "bulk_crystal": {"method": "The dielectric response of the film's bulk crystal in r²SCAN+rVV10, along the film's normal, at 0 K and in a fixed cell", "program": "our DFT code", "known_error": "Against measurements, the electronic value was 5% too high on average (41 crystals). The static one was a median of 5% off (43), but up to 60% too high where a mode is soft, and over three times too high in rutile.", "pressure_at_this_lattice_GPa": 1.3, "static_permittivity": 9.38, "electronic_permittivity": 3.01}, "structure": {"about": "As relaxed above. The first 88 atoms are the film's.", "cell_in_the_plane_A": [[5.918, 0.0], [0.0, 5.918]], "symbols": "Mg O Mg O Mg O Mg O Mg O Mg O Mg O Mg O Mg O Mg O Mg O Mg O Mg O Mg O Mg O Mg O Mg O Mg O Mg O Mg O Mg O Mg O Mg O Mg O Mg O Mg O Mg O Mg O Mg O Mg O Mg O Mg O Mg O Mg O Mg O Mg O Mg O Mg O Mg O Mg O Mg O Mg O Mg O Mg O N N Mo Mo Mo Mo N N N N Mo Mo Mo Mo N N N N Mo Mo Mo Mo N N N N Mo Mo Mo Mo N N", "positions_A": "5.92 5.92 37.21; 1.48 1.48 37.25; 1.48 1.48 35.13; 2.96 5.92 35.12; 5.92 5.92 33.03; 1.48 1.48 33.03; 1.48 1.48 30.93; 0.00 0.00 30.93; 2.96 2.96 28.83; 1.48 1.48 28.83; 1.48 1.48 26.73; 0.00 2.96 26.73; 0.00 0.00 24.63; 1.48 1.48 24.63; 1.48 1.48 22.53; 2.96 0.00 22.53; 0.00 0.00 20.43; 1.48 1.48 20.43; 1.49 1.46 18.33; 0.01 0.00 18.34; 0.01 0.00 16.22; 1.49 1.42 16.21; 5.92 2.96 37.21; 1.48 4.44 37.25; 1.48 4.44 35.13; 2.96 2.96 35.12; 5.92 2.96 33.03; 1.48 4.44 33.03; 1.48 4.44 30.93; 0.00 2.96 30.93; 2.96 5.92 28.83; 1.48 4.44 28.83; 1.48 4.44 26.73; 0.00 5.92 26.73; 0.00 2.96 24.63; 1.48 4.44 24.63; 1.48 4.44 22.53; 2.96 2.96 22.53; 0.00 2.96 20.43; 1.48 4.44 20.43; 1.48 4.45 18.33; 0.00 2.96 18.32; 0.01 2.96 16.26; 1.48 4.50 16.21; 2.96 5.92 37.21; 4.44 1.48 37.25; 4.44 1.48 35.13; 5.92 5.92 35.12; 2.96 5.92 33.03; 4.44 1.48 33.03; 4.44 1.48 30.93; 2.96 0.00 30.93; 5.92 2.96 28.83; 4.44 1.48 28.83; 4.44 1.48 26.73; 2.96 2.96 26.73; 2.96 0.00 24.63; 4.44 1.48 24.63; 4.44 1.48 22.53; 5.92 0.00 22.53; 2.96 5.92 20.43; 4.44 1.48 20.43; 4.44 1.46 18.33; 2.96 5.92 18.34; 2.96 5.91 16.22; 4.44 1.42 16.21; 2.96 2.96 37.21; 4.44 4.44 37.25; 4.44 4.44 35.13; 5.92 2.96 35.12; 2.96 2.96 33.03; 4.44 4.44 33.03; 4.44 4.44 30.93; 2.96 2.96 30.93; 5.92 5.92 28.83; 4.44 4.44 28.83; 4.44 4.44 26.73; 2.96 5.92 26.73; 2.96 2.96 24.63; 4.44 4.44 24.63; 4.44 4.44 22.53; 5.92 2.96 22.53; 2.96 2.96 20.43; 4.44 4.44 20.43; 4.44 4.45 18.33; 2.96 2.96 18.32; 2.96 2.96 16.26; 4.45 4.50 16.21; 4.46 5.87 6.00; 1.50 0.05 6.00; 3.04 1.31 6.68; 5.88 1.38 6.76; 0.08 4.61 6.68; 2.92 4.53 6.76; 4.44 2.98 7.12; 1.48 2.94 7.12; 0.00 5.84 8.26; 2.96 0.08 8.26; 1.58 4.39 8.97; 4.34 4.41 8.98; 4.54 1.52 8.97; 1.38 1.50 8.98; 0.00 3.05 9.78; 2.96 2.87 9.78; 1.49 5.90 10.65; 4.45 0.02 10.65; 0.02 1.45 11.48; 2.96 1.45 11.48; 2.98 4.47 11.48; 5.92 4.47 11.48; 1.49 2.96 12.11; 4.45 2.95 12.11; 2.97 5.90 13.35; 0.01 0.02 13.35; 4.47 4.32 13.68; 1.46 4.32 13.68; 1.51 1.60 13.68; 4.42 1.60 13.68; 2.97 2.98 14.28; 0.01 2.94 14.28"}, "run_times": ["structure search with the learned potential PET-MAD and D3 (120 atoms): 242 s on 16 vCPUs (AMD EPYC).", "r²SCAN+rVV10 relaxation of the stack in our DFT code (120 atoms): 321 s on 16 vCPUs (AMD EPYC).", "r²SCAN+rVV10 gating of the stack with frozen ions in our DFT code, 2 runs (120 atoms): 455 to 665 s each on 16 vCPUs (AMD EPYC).", "r²SCAN+rVV10 gating of the stack with relaxed ions in our DFT code (120 atoms): 1,083 s on 32 vCPUs (AMD EPYC).", "r²SCAN+rVV10 dielectric response of the bulk crystal in our DFT code (2 atoms): 12 s on 16 vCPUs (AMD EPYC)."]}